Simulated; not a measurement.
{"formula": "Ag3CrO6", "space_group": "Cmc2_1", "property": "orbital make-up of the electronic states", "method": {"name": "r²SCAN, with Löwdin's projections of the states", "program": "our DFT code", "known_error": "In our tests on 61 crystals, our DFT code and VASP agreed within 0.05 eV on a centre and 1 point on a share nine times in ten, but another choice of orbitals often changes a share by 10 to 60% of itself, and typically moves a centre by 0.1 eV, or by 0.3 for an early metal's d and 0.7 for a metal's p."}, "notes": ["Our DFT code projects the states on free atoms' orbitals, made orthogonal by Löwdin's method, and our own script averages over energy, so counts and shares are approximate.", "A shell's centre is the mean energy of the middle 80% of its filled states, over all its element's atoms, and its marks are the means around their 10% and 90% points. Its count includes its share of the bonds, so a formally empty shell has one too.", "What a shell has below the lowest energy that is counted, as in the 2s bands of N, O and F, is left out, so its count can be short.", "Energies are from the Fermi level, and states are counted down to −12 eV. A shell may have gaps between its marks, so its centre is a mean and needn't be a level. Weight in a distant band can pull a mark far out, and the centre too.", "Densities of states are of both spins, and are converged to about 5%, except beside narrow peaks and in dips. Those at the Fermi level are averaged over about 0.1 eV, so beside a steep edge they take in its tail.", "The rest of the states lies in shells that aren't named, such as most elements' outer s, or in no orbital, as between the atoms. Most metals' empty p shells aren't projected on, so their neighbours' counts and shares take in part of that weight.", "The remaining notes are on the crystal's structure and ground state.", "Without a U, r²SCAN can turn an insulating oxide or halide with moments into a metal.", "r²SCAN can give a metal moments that are too large, or that the real one lacks, and can choose the wrong order."], "caution": "The crystal's structure or ground state is in some doubt; see the notes after the results.", "structure": {"cell": {"a": 8.922, "b": 10.504, "c": 5.876}, "sites": [["Ag", "4a", 0, 0.0161, 0], ["Ag", "8b", 0.1913, 0.3707, 0.1017], ["Cr", "4a", 0, 0.3328, 0.639], ["O", "4a", 0, 0.2785, 0.9087], ["O", "4a", 0, 0.491, 0.6435], ["O", "8b", 0.1504, 0.2821, 0.5054], ["O", "8b", 0.1522, 0.0033, 0.2503]], "relaxed_in": "r²SCAN", "starting_structure": "a calculated one from the Alexandria database"}, "values": {"filled_shells": {"Ag 4d": {"electrons_per_atom": 9.4, "centre_eV": -3.3, "lower_mark_eV": -5.9, "upper_mark_eV": -1.4}, "Cr 3d": {"electrons_per_atom": 3.9, "centre_eV": -4.93, "lower_mark_eV": -6.1, "upper_mark_eV": -1.8}, "O 2p": {"electrons_per_atom": 4.8, "centre_eV": -3.68, "lower_mark_eV": -6.0, "upper_mark_eV": -1.2}}, "states_at_the_fermi_level_per_eV_per_atom": 0.24, "mean_states_per_eV_per_atom_in_ranges_from_the_fermi_level": {"−1.5 to 0 eV": 0.49, "−0.3 to 0 eV": 0.46, "0 to 0.3 eV": 0.26, "0 to 1.5 eV": 0.18}, "shares_at_the_fermi_level_percent": {"O 2p": 47, "Ag 4d": 42, "Cr 3d": 6, "the rest": 5}, "states_at_the_fermi_level_per_eV_per_atom_of_its_element": {"Ag 4d": 0.33, "Cr 3d": 0.15, "O 2p": 0.18}}, "ground_state": {"method": "r²SCAN", "program": "our DFT code", "energy_above_hull_meV_per_atom": 74, "magnetic_order": "ferromagnetic"}, "notes_on_the_results": {"notes": ["Within 1.5 eV of the Fermi level the density of states, per eV and atom and averaged over about 0.1 eV, is highest (1.10) at the lower end of that range. Unaveraged, it is under 0.002, as in a gap or a very light band, from about +0.42 to +0.72 eV.", "The remaining notes are on the crystal's structure and ground state.", "The crystal's relaxation moved far from the starting structure."]}, "run_times": {"this_property": ["Our DFT code, r²SCAN single point with density of states (20 atoms, 150 k-points, 1,100-point k-mesh for the density of states, spin-polarised): 2.9 min on 16 vCPUs (AMD EPYC)."]}}